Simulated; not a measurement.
{"formula": "C16H14CdO7", "space_group": "P-1", "property": "refractive index and optical absorption", "method": {"name": "r²SCAN+rVV10 by independent particles, moved to HSE06's gap, without excitons, local fields, phonons or spin–orbit coupling", "program": "dft", "known_error": "In our tests on 54 crystals with direct gaps over 1.2 eV, it missed the refractive index measured below the gap by 3% on average, while Abbe numbers were about a quarter too high, and absorption near the edge was often only half the measured."}, "notes": ["Local fields, which are strong in a molecule or a molecular ion, would lower the index most along its bonds, and can halve the birefringence, though they hardly changed a carbonate's.", "The onsets share the error of HSE06's gap. In our tests on 150 semiconductors to which it gave 1 to 4 eV, HSE06 missed the measured gap by 0.3 eV on average, and was up to about 1 eV too narrow in ionic ones.", "Coordinates of k are in the reciprocal axes of the conventional cell.", "The remaining notes are on the crystal's structure and ground state.", "The gap in r²SCAN+rVV10 is typically 20 to 30% too narrow, by our tests."], "caution": "The crystal's structure or ground state is in some doubt; see the notes after the results.", "values": {"refractive_index_at_long_wavelengths": 1.83, "electronic_permittivity": 3.36, "refractive_index_at_589_nm": 1.9, "refractive_index_at_589_nm_by_polarisation": {"at 6° from b": 1.73, "at 33° from a": 1.79, "at 33° from c": 2.15}, "birefringence_at_long_wavelengths": 0.335, "birefringence_at_589_nm": 0.421, "abbe_number": 16, "onset_of_direct_absorption_at_1_per_μm_eV": 3.74, "onset_above_band_gap_eV": 0.05, "onset_of_direct_absorption_at_10_per_μm_eV": 3.76, "direct_absorption_at_589_nm_per_μm": 0, "efficiency_of_an_ideal_solar_cell_0.5_μm_thick_by_direct_absorption_percent": 0.4}, "structure": {"cell": {"a": 5.899, "b": 7.785, "c": 15.044, "alpha": 80.28, "beta": 91.68, "gamma": 85.95}, "sites": [["Cd", "2i", 0.2184, 0.0839, 0.0415], ["H", "2i", -0.0205, 0.568, 0.8399], ["H", "2i", -0.0079, 0.6099, 0.6566], ["H", "2i", 0.0176, 0.938, 0.2396], ["H", "2i", 0.1517, 0.5347, 0.2433], ["H", "2i", 0.1698, 0.1207, 0.6176], ["H", "2i", 0.1523, 0.6625, 0.5106], ["H", "2i", 0.2848, 0.4476, 0.032], ["H", "2i", 0.3193, 0.1675, 0.5015], ["H", "2i", 0.2844, 0.7104, 0.3941], ["H", "2i", 0.3189, 0.8438, 0.7427], ["H", "2i", 0.4551, 0.6609, 0.8166], ["H", "2i", 0.408, 0.3633, -0.0431], ["H", "2i", 0.4561, 0.7716, 0.2469], ["H", "2i", 0.4952, 0.2333, 0.3593], ["C", "2i", -0.0367, 0.4431, 0.8168], ["C", "2i", 0.0245, 0.0422, 0.6209], ["C", "2i", 0.0558, 0.0187, 0.4562], ["C", "2i", 0.0794, 0.9912, 0.2971], ["C", "2i", 0.1527, 0.6807, 0.114], ["C", "2i", 0.1488, 0.5363, 0.6465], ["C", "2i", 0.2471, 0.1159, 0.4454], ["C", "2i", 0.2435, 0.5672, 0.5624], ["C", "2i", 0.2574, 0.4129, 0.7153], ["C", "2i", 0.2677, 0.0908, 0.2883], ["C", "2i", 0.2963, 0.863, 0.8807], ["C", "2i", 0.3513, 0.1537, 0.3632], ["C", "2i", 0.4269, 0.8038, 0.8039], ["C", "2i", 0.4435, 0.6396, 0.3844], ["C", "2i", 0.4495, 0.482, 0.5445], ["C", "2i", 0.4627, 0.3252, 0.6991], ["O", "2i", 0.1028, 0.8102, 0.8906], ["O", "2i", 0.0693, 0.8374, 0.0951], ["O", "2i", 0.1782, 0.3676, 0.7988], ["O", "2i", 0.2692, 0.3618, -0.0086], ["O", "2i", 0.3306, 0.6176, 0.0849], ["O", "2i", 0.3611, 0.1177, 0.2049], ["O", "2i", 0.3907, 0.9623, 0.9268]], "relaxed_in": "r²SCAN+rVV10", "starting_structure": "a measured one from the Crystallography Open Database"}, "ground_state": {"method": "r²SCAN+rVV10", "program": "dft", "energy_above_hull_meV_per_atom": 185, "magnetic_order": "none"}, "notes_on_the_results": {"notes": ["Every transition is moved up by 0.70 eV, which makes the least direct gap 3.74 eV, as in HSE06. The band gap in HSE06 is 3.69 eV, and without phonons nothing is absorbed between the two.", "The transition across r²SCAN+rVV10's least direct gap, at the zone-boundary point k = (0.5, 0.5, 0.5), is forbidden or nearly so: its Kane energy 2|p|²/m is under 0.01 eV. The first transition at that point whose mean Kane energy is 1 eV or more lies 0.39 eV higher. But absorption is strong just above that gap, so the transition across the least direct gap doesn't describe the edge.", "Some polarisation reaches 1 per μm at 3.74 eV, and at 4.60 eV all of them do, a spread of 0.86 eV. The first polarisation lies at 37° from c and the last at 32° from b, 88° apart.", "Up to 11 eV, the mean ε₂, smoothed by 0.1 eV, has peaks of 6.2 at 4.2 eV, 1.3 at 4.7 eV, 3.2 at 5.6 eV and 2.8 at 7.6 eV.", "The remaining notes are on the crystal's structure and ground state.", "The crystal's relaxation moved far from the starting structure.", "Its volume ends 7% smaller than in the measured structure from which it began."]}, "run_times": {"this_property": ["HSE06 single point with band energies (76 atoms, 8 k-points, bands at 6 k-points): 33 s on 32 vCPUs (AMD EPYC).", "r²SCAN+rVV10 single point with independent-particle optics (76 atoms, 30 k-points, 312 bands, k·p interpolation between the k-points): 88 s on 16 vCPUs (AMD EPYC).", "r²SCAN+rVV10 single point with independent-particle optics (76 atoms, 30 k-points, 1 k-point for the optics, 103 empty bands): 44 s on 16 vCPUs (AMD EPYC).", "Together these used 53 vCPU-minutes."]}}